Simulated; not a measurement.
{"formula": "Sr2Mg3AlSn4", "space_group": "P-4m2", "property": "electric field gradients and quadrupole couplings", "method": {"name": "r²SCAN", "program": "dft", "known_error": "In our tests on 74 crystals, 83 quadrupole couplings of various elements lay typically 10% from the measured ones, and within 25% four times in five, though small ones can be far off."}, "notes": ["The gradients are for atoms at rest. Vzz is the tensor's principal value of largest size. A coupling is the size of eQVzz/h, for the isotope's tabulated quadrupole moment Q (Stone, IAEA, INDC(NDS)-0833, 2021). A site's number counts its element's sites in the structure's order.", "Spin–orbit coupling is left out, which can move the gradients at and beside Sn. In our tests it moved some heavy elements' by next to nothing, and Bi's in Bi₂Se₃ by over half."], "values": {"sites": {"Sr": {"Vzz_1e21_V_per_m2": 0.76, "asymmetry": 0.78, "isotope": "87Sr", "quadrupole_coupling_size_MHz": 5.62, "highest_NQR_line_MHz": 0.888}, "Mg1": {"Vzz_1e21_V_per_m2": -0.44, "asymmetry": 0.0, "isotope": "25Mg", "quadrupole_coupling_size_MHz": 2.12, "highest_NQR_line_MHz": 0.637}, "Mg2": {"Vzz_1e21_V_per_m2": -0.72, "asymmetry": 0.08, "isotope": "25Mg", "quadrupole_coupling_size_MHz": 3.47, "highest_NQR_line_MHz": 1.04}, "Al": {"Vzz_1e21_V_per_m2": -0.75, "asymmetry": 0.0, "Vzz_axis": "along c", "isotope": "27Al", "quadrupole_coupling_size_MHz": 2.65, "highest_NQR_line_MHz": 0.796}, "Sn1": {"Vzz_1e21_V_per_m2": -18.6, "asymmetry": 0.0}, "Sn2": {"Vzz_1e21_V_per_m2": -20.2, "asymmetry": 0.0}, "Sn3": {"Vzz_1e21_V_per_m2": 12.3, "asymmetry": 0.5}}}, "structure": {"cell": {"a": 4.852, "c": 11.707}, "sites": [["Sr", "2g", 0, 0.5, 0.2585], ["Mg", "1a", 0, 0, 0], ["Mg", "2g", 0, 0.5, 0.6313], ["Al", "1b", 0.5, 0.5, 0], ["Sn", "1c", 0.5, 0.5, 0.5], ["Sn", "1d", 0, 0, 0.5], ["Sn", "2g", 0, 0.5, 0.868]], "relaxed_in": "r²SCAN", "starting_structure": "a calculated one from the Alexandria database"}, "ground_state": {"method": "r²SCAN", "program": "dft", "energy_above_hull_meV_per_atom": 58, "magnetic_order": "none"}, "notes_on_the_results": {"notes": ["By Löwdin's projections, Al's p orbital along the axis of Vzz holds 0.72 electrons, and the two across it 0.70 each on average. These counts move charge from anions to cations, so they compare only between sites with like neighbours, and to about 0.03 electron. In our tests an imbalance of under 0.2 electron followed the gradient poorly.", "At Sr, Mg1, Mg2, Sn1, Sn2 and Sn3, a coarser mesh of k-points may change the gradient by up to a quarter, or by 0.04 × 10²¹ V/m² where it is small."]}, "run_times": {"this_property": ["r²SCAN single point with electric field gradients, 2 runs (10 atoms): 14 s (726 k-points) and 21 s (1,440 k-points) on 16 vCPUs (AMD EPYC).", "r²SCAN single point (10 atoms, 294 k-points): 32 s on 4 vCPUs (AMD EPYC).", "Together these used 11 vCPU-minutes."]}}